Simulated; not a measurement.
{"formula": "CaSe", "space_group": "Fm-3m", "property": "the optical frequencies, with the atoms that move in each", "method": {"name": "lattice dynamics at Γ, starting from the crystal as relaxed in HSE06+D3", "program": "our DFT code", "run_in": "HSE06+D3", "as_run": ["Our DFT code calculated the vibrations at Γ by perturbation theory in HSE06+D3, for the relaxed crystal."], "in_general": "The harmonic frequencies at the zone centre of the primitive cell are calculated in the ground state's own method and magnetic order, for a metal or an insulator. They leave out the longitudinal shift, anharmonicity and the rest of the zone, so they can't show that a crystal is stable. Against 15 or more crystals' measurements, r²SCAN's and HSE06's highest frequency was typically 2 or 3% off, more if soft. Our DFT code gives the force constants, or VASP the forces on displaced atoms, from which our own scripts take them. The scripts impose the crystal's symmetry and the acoustic sum rule, and find the modes."}, "notes": ["Our DFT code calculated the vibrations at Γ by perturbation theory in HSE06+D3, for the relaxed crystal."], "values": {"lowest_optical_vibration_at_Γ_in_cm⁻¹": 199, "highest_vibration_at_Γ_without_the_longitudinal_shift_in_cm⁻¹": 199}, "structure": {"cell": {"a": 5.836}, "sites": [["Ca", "4a", 0, 0, 0], ["Se", "4b", 0.5, 0.5, 0.5]], "relaxed_in": "HSE06+D3", "starting_structure": "a measured one from the Crystallography Open Database"}, "notes_on_the_results": {"notes": ["Optical vibrations at Γ in cm⁻¹: 199 (×3). Its kinetic energy is 66% Ca and 34% Se. In a polar crystal these are the transverse frequencies.", "Each element's frequency in cm⁻¹, if one of its atoms moved in every primitive cell, all in step, with the other atoms held, as a root mean square over sites and directions: Ca 162 and Se 115. The root mean square of all the frequencies at Γ, with the three acoustic ones as zero, is 140 cm⁻¹."]}, "run_times": {"this_calculation": ["Our DFT code, HSE06+D3 DFPT Γ-point phonons with their ground state (2 atoms, 6×6×6 k-mesh): 44 s on 16 vCPUs (Intel Xeon)."]}}